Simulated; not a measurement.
{"formula": "CaNi2F6", "space_group": "P-31m", "property": "refractive index and optical absorption", "method": {"name": "r²SCAN+U by independent particles, moved to HSE06's gap, without excitons, local fields, phonons or spin–orbit coupling", "program": "dft", "known_error": "We have no test on magnets, and in our tests on 54 other crystals with direct gaps over 1.2 eV, it missed the refractive index measured below the gap by 3% on average."}, "notes": ["In a magnet one shift for all transitions is crude, and those within an ion's own shell, which colour many such crystals, are missing.", "The onsets share the error of HSE06's gap. In our tests on 44 magnetic insulators of 3d metals, HSE06 missed the measured gap, mostly an edge of absorption, by 0.7 eV on average, and was usually too wide.", "The remaining notes are on the crystal's structure and ground state.", "In our tests on five chlorides and bromides, the gap in r²SCAN with a U was up to 1.5 eV too narrow. We have tested no fluoride, whose gap may be several eV too narrow.", "r²SCAN+U can choose the wrong magnetic order, or give one to a crystal that really has none."], "caution": "The crystal's structure or ground state is in some doubt; see the notes after the results.", "structure": {"cell": {"a": 5.188, "c": 4.902}, "sites": [["Ca", "1a", 0, 0, 0], ["Ni", "2d", "1/3", "2/3", 0.5], ["F", "6k", 0.3525, 0, 0.2765]], "relaxed_in": "r²SCAN+U (U = 2.4 eV on Ni)", "starting_structure": "a calculated one from the Alexandria database"}, "values": {"refractive_index_at_long_wavelengths": 1.49, "electronic_permittivity": 2.23, "refractive_index_at_589_nm": 1.5, "refractive_index_at_589_nm_by_polarisation": {"across c": 1.51, "along c": 1.49}, "birefringence_at_long_wavelengths": 0.015, "birefringence_at_589_nm": 0.015, "abbe_number": 80, "onset_of_direct_absorption_at_1_per_μm_eV": 6.47, "onset_above_band_gap_eV": 0.09, "onset_of_direct_absorption_at_10_per_μm_eV": 8.24, "direct_absorption_at_589_nm_per_μm": 0, "efficiency_of_an_ideal_solar_cell_0.5_μm_thick_by_direct_absorption_percent": 0.0}, "ground_state": {"method": "r²SCAN+U", "program": "dft", "energy_above_hull_meV_per_atom": 15, "magnetic_order": "ferromagnetic", "kind_of_order_is_decided_in_this_method": false}, "notes_on_the_results": {"notes": ["Every transition is moved up by 1.08 eV, which makes the least direct gap 6.38 eV, as in HSE06. That is also its band gap.", "The transition across r²SCAN+U's least direct gap, at L, is forbidden or nearly so: its Kane energy 2|p|²/m is under 0.01 eV. The first transition at that point whose mean Kane energy is 1 eV or more lies 2.53 eV higher.", "The polarisations' onsets lie close together: their spread, from where one reaches 1 per μm to where all do, is 0.04 eV.", "Up to 13 eV, the mean ε₂, smoothed, has peaks of 0.15 at 6.8 eV, 1.7 at 9.1 eV, 1.7 at 10.2 eV and 1.7 at 12.2 eV.", "The remaining notes are on the crystal's structure and ground state.", "The magnetic order is undecided, since the lowest states are too close to rank with confidence.", "The gap depends on the order: in r²SCAN+U and on the same k-points, another state, with opposed spins and no net moment, has a gap that is 0.09 eV wider."]}, "run_times": {"this_property": ["HSE06 single point with band energies (9 atoms, 4×4×4 k-mesh, bands at 4 k-points, spin-polarised): 20 s on 16 vCPUs (AMD EPYC).", "r²SCAN+U single point with independent-particle optics, 2 runs (9 atoms, 392 k-points, spin-polarised): 40 s (1 k-point for the optics, 32 empty bands) and 7.2 min (41 empty bands) on 4 vCPUs (AMD EPYC).", "Together these used 37 vCPU-minutes."]}}